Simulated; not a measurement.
{"formula": "Yb2Ni21B6", "space_group": "Fm-3m", "property": "magnetic moments under pressure", "method": {"name": "r²SCAN, from cells of slightly less and more volume with the shape and atoms relaxed, at 0 K", "program": "dft", "known_error": "In our tests of r²SCAN on three strongly magnetic metals, the net moment's fall with pressure was within 12% of the measured one in two of them, but three times too small in YFe₂, and in 29 crystals whose d ln m/d ln V was 1 or more, another meta-GGA found no magnetic order in half, and typically differed by a factor of two in the rest."}, "notes": ["The values leave out spin–orbit coupling.", "The remaining notes are on the crystal's structure and ground state.", "r²SCAN binds trivalent Yb too weakly, by about 0.6 eV for each Yb atom beyond its usual error, and divalent YbCl₂ by 0.4, in our tests against measurement. It also puts Yb's filled 4f levels too high, which narrows the gap of a compound of divalent Yb or closes it.", "r²SCAN can give a metal moments that are too large, or that the real one lacks, and can choose the wrong order."], "caution": "Some of these results are doubtful; see the notes after them.", "structure": {"cell": {"a": 10.556}, "sites": [["Yb", "8c", 0.25, 0.25, 0.25], ["Ni", "4a", 0, 0, 0], ["Ni", "32f", 0.3876, 0.3876, 0.3876], ["Ni", "48h", 0, 0.1681, 0.1681], ["B", "24e", 0.2712, 0, 0]], "relaxed_in": "r²SCAN", "starting_structure": "a calculated one from the Materials Project"}, "values": {"log_moment_slope_with_log_volume": null, "hydrostatic_bulk_modulus_GPa": null}, "ground_state": {"method": "r²SCAN", "program": "dft", "energy_above_hull_meV_per_atom": 16, "magnetic_order": "ferromagnetic", "kind_of_order_is_decided_in_this_method": false}, "notes_on_the_results": {"notes": ["Under pressure the energy jumps in a strained cell, as it does where the electrons end in another state, so the numbers that follow may be far off, and don't count as results. With 2% less and more volume (steps of 0.02 in ln V), and the shape and atoms relaxed, in the same magnetic order, the pressure changes by +4.57 and −4.10 GPa, which is a bulk modulus of 217 GPa. The integral of the spin density's size, which is 0.11 μB per atom, changes by +4.51% when squeezed and by +5.10% when stretched, but some spins turn over, so no slope is given.", "Its elastic constants didn't settle whether the structure is mechanically stable, and these results are for it with its symmetry kept.", "The remaining notes are on the crystal's structure and ground state.", "The magnetic order is undecided, since the lowest states are too close to rank with confidence.", "Spin–orbit coupling takes the ground state's density of states at the Fermi level from 0.84 to 1.11 per eV per atom. So large a change may come from a sharp peak, and is then unreliable."]}, "run_times": {"this_property": ["r²SCAN relaxation in a fixed cell, 3 runs (29 atoms, 7×7×7 k-mesh, spin-polarised): from 22 min to 29 min (both of those: 5 steps) on 16 vCPUs (Intel Xeon), summing to 75 min."]}}